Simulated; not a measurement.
{"formula": "Ba8AgN2", "space_group": "C2/m", "property": "surface energy and work function", "of": {"face": "(0 1 0)", "termination": "2 Ba, with Ba4AgN2 at 2.07 Å beneath it as cut"}, "method": {"name": "r²SCAN+rVV10 on a slab", "program": "dft", "known_error": "In our r²SCAN tests on four faces of Fe and Ni, work functions were 0.25 to 1.0 eV too low, and Fe's mean surface energy matched measurement; other magnets' are untested."}, "notes": ["The slab was started in the crystal's magnetic order, and no other was tried at the face.", "The surface stress is rough: in our test on one face of a metal, it went from 0.8 to 1.9 N/m with the mesh and the thickness.", "Layers, chains or molecules can stay where the learned potential left them, with forces under the limit, so the outer atoms' moves are unsure.", "The cut breaks no bond between nearest neighbours.", "The slab is bare and stoichiometric. A learned potential (PET-OMat) chose its cut and starting positions, from which r²SCAN+rVV10 relaxed it. A reconstruction may have been missed, and no other thickness was tried.", "The remaining notes are on the crystal's structure and ground state.", "r²SCAN+rVV10 can give a metal moments that are too large, or that the real one lacks, and can choose the wrong order."], "caution": "The crystal's structure or ground state is in some doubt; see the notes after the results.", "values": {"surface_energy_J_per_m2": 0.25, "work_function_eV": 2.35, "tensile_surface_stress_averaged_over_directions_N_per_m": 0.3, "outer_atoms_move_out_from_slab_middle_A": {"Ba": 0.13}}, "structure": {"cell": {"a": 14.5, "b": 10.766, "c": 7.378, "beta": 91.26}, "sites": [["Ba", "4i", 0.18, 0, 0.306], ["Ba", "4i", 0.3609, 0, 0.7458], ["Ba", "8j", 0.1191, 0.1921, 0.7493], ["Ag", "2a", 0, 0, 0], ["N", "4i", 0.1979, 0, 0.6427]], "relaxed_in": "r²SCAN+rVV10", "starting_structure": "a calculated one from the Alexandria database", "slab": {"atoms": 33, "thickness_A": 16.1, "surface_cell": {"a": 7.38, "b": 14.5, "gamma": 88.7}}}, "ground_state": {"method": "r²SCAN+rVV10", "program": "dft", "energy_above_hull_meV_per_atom": 56, "magnetic_order": "ferromagnetic", "kind_of_order_is_decided_in_this_method": false}, "notes_on_the_results": {"notes": ["The remaining notes are on the crystal's structure and ground state.", "The crystal's relaxation moved far from the starting structure.", "The magnetic order is undecided, since no order with opposed spins was tried."]}, "run_times": {"this_property": ["The learned potential PET-OMat, first guess at the structure, which DFT may not use (11 atoms): 8 s on 4 vCPUs (AMD EPYC).", "The learned potential PET-OMat, screening and relaxations of candidate slabs, 3 runs (at most 96 atoms): from 41 s (1 face) to 4.8 min (14 faces) on 16 vCPUs, summing to 6.4 min.", "r²SCAN+rVV10 relaxation in a fixed cell, 4 runs (spin-polarised, cell with vacuum): from 6.6 min (22 atoms, 16 k-points, 6 steps) to 29 min (44 atoms, 12 k-points, 9 steps) on 16 vCPUs (Intel Xeon), summing to 58 min.", "r²SCAN+rVV10 single point, 8 runs (spin-polarised): from 80 s (11 atoms, 324 k-points) to 24 min (44 atoms, 24 k-points, cell with vacuum) on 16 vCPUs, summing to 81 min.", "Together these used 39 vCPU-hours.", "These runs were for 4 cuts of its faces together."]}}